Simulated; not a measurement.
{"formula": "Nd3SbO7", "space_group": "Cmcm", "property": "Bader charges", "method": {"name": "r²SCAN, with Bader's analysis of the density", "program": "our DFT code", "known_error": "In our tests on ten compounds of lanthanides with 4f in the core, our DFT code's charge on the lanthanide was 0.03 to 0.08 e higher than VASP's, and no other element's differed by more."}, "notes": ["Sites are numbered by element in the order of the structure's list, and are given only where an element's atoms differ by 0.05 e or more.", "A Bader charge is not an oxidation state: in a salt it's usually smaller, and in an alloy it also counts how the atoms share the space.", "Our own script averages the atoms' charges, and gives any maximum of the density on a bond between two like atoms of a non-metal or metalloid to those atoms.", "The values leave out spin–orbit coupling.", "The remaining notes are on the crystal's structure and ground state.", "Nd is calculated as trivalent, with its 4f electrons held in the core, so their moment and levels are left out. Its PAW file is pslibrary's, regenerated with an added f projector that was set by agreement with VASP.", "The gap in r²SCAN is usually too narrow, but the 4f levels that are left out, above all Pr's and Tb's, can really lie inside a wide gap, and make the real one narrower still.", "The ground state's values with spin–orbit coupling are our DFT code's without it, plus the changes that VASP finds in r²SCAN, since our DFT code can't add it with our PAW files that hold 4f electrons in the core."], "values": {"mean_charges_e": {"Nd": 2.23, "Sb": 3.05, "O": -1.39}, "charges_of_unlike_sites_e": {"O1": -1.37, "O2": -1.43, "O3": -1.38}, "mean_basin_volumes_Å3": {"Nd": 16.5, "Sb": 8.9, "O": 14.3}}, "structure": {"cell": {"a": 10.939, "b": 7.546, "c": 7.664}, "sites": [["Nd", "4a", 0, 0, 0], ["Nd", "8g", 0.2267, 0.2939, 0.25], ["Sb", "4b", 0, 0.5, 0], ["O", "4c", 0, 0.4206, 0.25], ["O", "8g", 0.1317, 0.0212, 0.25], ["O", "16h", 0.1258, 0.3144, 0.5345]], "relaxed_in": "r²SCAN", "starting_structure": "a calculated one from the Materials Project"}, "ground_state": {"method": "r²SCAN", "program": "our DFT code", "energy_above_hull_meV_per_atom": 0, "magnetic_order_without_4f_moments": "none"}, "run_times": {"this_property": ["Our DFT code, r²SCAN single point with Bader charges (22 atoms, 128 k-points): 55 s on 4 vCPUs (AMD EPYC)."]}}